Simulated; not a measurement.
{"material": "CuZn(110) on SiO₂(101) (α-cristobalite structure)", "family": "metal films on oxides and halides", "design": {"metal": "CuZn(110)", "substrate": "cristobalite-SiO2(101)"}, "interface": "CuZn(110) on SiO₂(101) (α-cristobalite structure)", "metal_structure": "caesium chloride", "model": "A clean film on a clean face, at 0 K. It is strained to a common cell with at least six of its atoms to a layer, and never to a smaller one or a multiple of that, even where the two lattices match, so it usually meets the face at many different sites. The work of adhesion is the work to part them, or twice the metal's surface energy if that is less. The contact angle follows from it by the Young–Dupré equation.", "method": "r²SCAN+rVV10 with PAW, in the DFT code. The learned potential PET-MAD searched for the face's reconstruction and the film's placing, and DFT relaxed the lowest that it found, with the ceramic's lower half held and the film's outer layers rigid. There is no dipole correction. The search had left different reconstructions on the slab's top and its underside, and the film was laid on each. The first is the top's, and the second is the underside's, copied to the top. The work is counted from the more stable interface, which is the second, to the lower of the two bare slabs and of the two free films. The structures, the distances and the work before the sides relax are that interface's. The ceramic's surface energy is that of a slab with the lower of those two reconstructions on both sides, by r²SCAN+rVV10, with its own PAW datasets and a smooth cutoff centred on 540 eV. Each material's crystal, the ceramic's surface energy and the metal's were calculated once beforehand, and aren't among this design's timed runs. The crystals are from the DFT code, and a surface energy whose method isn't given above is from the DFT code.", "check_against_measurements": {"summary": "The work of adhesion was compared with published wetting, mostly read at second hand (Harding 1970, Ogino 1973, Li 1992, Gladkikh 2015, and others). Nearly all is of liquid drops, whose works were divided by 0.78, the median ratio of the liquids' measured tensions to the calculated surface energies. On 46 pairs, changes were 0.73 J/m² off, against 0.84 for predicting none, but changes of substrate alone were no better than predicting none, and Fe, Co and Ni on silica came out about 1 J/m² too low. So the least change is supported only for a change of metal. A single contact angle, fitted to all pairs, does better, at 0.60. Pairs that reacted in the laboratory were left out, though some are allowed here, such as Ti on MgO. The angle was not scored, and the height and the barrier are unchecked. Three pairs that were found later, on Y₂O₃ and BaTiO₃, were missed by 0.4 to 0.6 J/m², and leave those figures nearly as they are. Only 16 of the listed crystals were compared, so the rest are unchecked, as are films of Sb, Bi and compounds.", "properties": {"work of adhesion": {"bar": "missed, with an error in a change of 0.73 J/m² where at most 0.45 was allowed, and 73% of signs right where 80% were needed", "least_change_taken_as_resolved": "0.8 J/m²"}}, "failed": {"a work of adhesion's change between two substrates": "an error in a change of 0.68 J/m², against a bar of 0.45 and 0.60 for predicting no change"}}, "warnings": ["The film is perfectly ordered, and none of its elements is let gather at a face. Its contact angle is only formal."], "caution": "Some of these results are doubtful; see the notes after them.", "work_of_adhesion_J_per_m2": null, "work_to_part_J_per_m2": null, "work_to_part_before_sides_relax_J_per_m2": null, "work_to_part_by_PET_MAD_J_per_m2": null, "given_back_as_sides_relax_J_per_m2": null, "contact_angle_degrees": null, "metal_surface_energy_J_per_m2": 1.61, "ceramic_surface_energy_mean_of_both_faces_J_per_m2": 0.78, "first_layer_above_highest_ceramic_atom_angstrom": null, "first_layer_to_nearest_ceramic_atom": null, "in_the_top_angstrom_of_a_cell_of_the_bare_face": "1 O, for the reconstruction under the film", "area_angstrom2": 81.6, "film_principal_strains": [0.041, -0.062], "angle_as_laid_between_film_shortest_in_plane_bond_and_face_shortest_repeat_degrees": 0.0, "k_mesh": [5, 2, 1], "electron_barrier_with_HSE06_edges_eV": null, "ceramic_HSE06_gap_on_its_mesh_eV": 7.63, "barrier_range_over_the_middle_atoms_eV": null, "barrier_definition": "The bulk's HSE06 conduction edge, lined up on the electrostatic potential at the slab's middle atoms, less the slab's r²SCAN+rVV10 Fermi level. The range is the span of those atoms' line-ups. That span is between single sites of a thin, relaxed slab, and isn't the mean's error. In 173 test designs the innermost atoms alone moved the mean by at most about 0.25 eV.", "crystals": ["SiO₂ is indexed in P41212, with a = 4.897 Å, c = 6.746 Å, as DFT relaxed it. It started from the Crystallography Open Database's entry 9009686, which PET-MAD relaxed first.", "CuZn is indexed in Pm-3m, with a = 2.906 Å, as DFT relaxed it. It started from the Crystallography Open Database's entry 9008814, which PET-MAD relaxed first."], "structure_relaxed_by_PET_MAD": {"cell_angstrom": [[0.0, 4.897, 0.0], [-16.672, 0.0, 0.0], [0.0, 0.0, 35.266]], "elements": ["O", "O", "O", "O", "Si", "Si", "O", "O", "Si", "Si", "O", "O", "O", "O", "Si", "Si", "O", "O", "Si", "Si", "O", "O", "O", "O", "O", "O", "O", "O", "Si", "Si", "O", "O", "Si", "Si", "O", "O", "O", "O", "Si", "Si", "O", "O", "Si", "Si", "O", "O", "O", "O", "O", "O", "O", "O", "Si", "Si", "O", "O", "Si", "Si", "O", "O", "O", "O", "Si", "Si", "O", "O", "Si", "Si", "O", "O", "O", "O", "O", "O", "O", "O", "Si", "Si", "O", "O", "Si", "Si", "O", "O", "O", "O", "Si", "Si", "O", "O", "Si", "Si", "O", "O", "O", "O", "Zn", "Zn", "Zn", "Zn", "Zn", "Zn", "Zn", "Cu", "Cu", "Cu", "Cu", "Cu", "Cu", "Cu", "Zn", "Zn", "Zn", "Zn", "Zn", "Zn", "Zn", "Cu", "Cu", "Cu", "Cu", "Cu", "Cu", "Cu", "Zn", "Zn", "Zn", "Zn", "Zn", "Zn", "Zn", "Cu", "Cu", "Cu", "Cu", "Cu", "Cu", "Cu", "Zn", "Zn", "Zn", "Zn", "Zn", "Zn", "Zn", "Cu", "Cu", "Cu", "Cu", "Cu", "Cu", "Cu"], "positions_angstrom": [[-5.527, 2.805, 5.5], [-13.863, 2.805, 5.5], [-16.076, 1.498, 6.55], [-7.74, 1.498, 6.55], [-0.417, 0.959, 7.697], [-8.752, 0.959, 7.697], [-0.844, 4.324, 7.425], [-9.18, 4.324, 7.425], [-4.929, 3.761, 6.72], [-13.265, 3.761, 6.72], [-5.401, 0.38, 6.678], [-13.737, 0.38, 6.678], [-5.673, 2.808, 7.857], [-14.009, 2.808, 7.857], [-6.161, 1.785, 6.639], [-14.497, 1.785, 6.639], [-1.748, 1.863, 7.692], [-10.084, 1.863, 7.692], [-2.122, 3.423, 7.845], [-10.458, 3.423, 7.845], [-3.333, 3.756, 6.838], [-11.669, 3.756, 6.838], [-7.99, 1.087, 9.103], [-16.326, 1.087, 9.103], [-2.543, 3.732, 9.364], [-10.878, 3.732, 9.364], [-5.753, 1.016, 10.438], [-14.089, 1.016, 10.438], [-7.338, 0.741, 10.53], [-15.674, 0.741, 10.53], [-7.6, 4.087, 10.88], [-15.935, 4.087, 10.88], [-2.906, 3.867, 10.928], [-11.242, 3.867, 10.928], [-3.278, 0.513, 11.217], [-11.613, 0.513, 11.217], [-4.184, 2.96, 11.312], [-12.52, 2.96, 11.312], [-4.594, 1.408, 11.488], [-12.93, 1.408, 11.488], [-8.035, 1.65, 11.67], [-16.37, 1.65, 11.67], [-0.061, 3.191, 11.965], [-8.396, 3.191, 11.965], [-1.648, 3.438, 11.833], [-9.984, 3.438, 11.833], [-5.118, 1.15, 13.004], [-13.463, 1.15, 12.999], [-7.953, 3.578, 13.472], [-16.292, 3.583, 13.471], [-3.06, 1.048, 14.661], [-11.398, 1.045, 14.64], [-4.641, 0.786, 14.491], [-12.981, 0.78, 14.481], [-4.953, 4.132, 14.819], [-13.294, 4.125, 14.804], [-0.137, 3.882, 14.964], [-8.468, 3.875, 14.965], [-0.536, 0.537, 15.158], [-8.873, 0.53, 15.15], [-1.436, 2.995, 15.341], [-9.768, 2.987, 15.339], [-1.8, 1.443, 15.572], [-10.14, 1.435, 15.556], [-5.452, 1.673, 15.577], [-13.789, 1.666, 15.57], [-5.695, 3.226, 15.926], [-14.037, 3.22, 15.91], [-7.272, 3.53, 15.995], [-15.612, 3.526, 15.991], [-2.142, 1.265, 17.15], [-10.499, 1.248, 17.128], [-5.081, 3.542, 17.391], [-13.422, 3.542, 17.372], [-1.395, 1.284, 19.699], [-9.777, 1.271, 19.681], [-2.594, 0.968, 18.652], [-10.96, 0.941, 18.624], [-2.984, 4.313, 18.829], [-11.317, 4.278, 18.8], [-6.909, 4.151, 19.869], [-15.21, 4.257, 19.85], [-7.431, 0.288, 18.692], [-15.715, 0.409, 18.677], [-7.664, 2.748, 19.884], [-16.049, 2.894, 19.86], [-8.192, 1.254, 19.79], [-16.477, 1.365, 19.787], [-3.871, 1.875, 19.067], [-12.242, 1.843, 19.038], [-4.307, 3.402, 18.781], [-12.649, 3.379, 18.758], [-5.331, 3.916, 19.95], [-13.651, 3.919, 19.929], [-7.587, 0.275, 21.025], [-15.795, 0.423, 21.016], [-17.507, 4.289, 23.379], [-15.07, 5.679, 23.143], [-19.832, 7.807, 23.337], [-24.597, 5.022, 23.16], [-22.181, 6.446, 23.396], [-27.011, 3.599, 23.356], [-29.37, 7.097, 23.327], [-17.465, 6.758, 23.57], [-15.077, 3.212, 23.602], [-19.843, 5.356, 23.551], [-24.621, 7.477, 23.611], [-22.196, 3.979, 23.573], [-26.988, 6.051, 23.551], [-29.378, 4.65, 23.539], [-18.74, 6.244, 25.632], [-16.382, 7.666, 25.652], [-21.131, 4.872, 25.639], [-25.92, 6.963, 25.649], [-23.489, 3.437, 25.641], [-28.271, 5.538, 25.626], [-30.641, 4.141, 25.632], [-16.299, 5.216, 25.452], [-30.655, 6.582, 25.546], [-18.754, 3.793, 25.605], [-23.537, 5.874, 25.492], [-21.095, 7.314, 25.597], [-25.838, 4.512, 25.481], [-28.28, 7.982, 25.571], [-17.706, 4.789, 27.711], [-15.324, 6.188, 27.711], [-20.088, 8.286, 27.711], [-24.851, 5.488, 27.711], [-22.469, 6.887, 27.711], [-27.233, 4.089, 27.711], [-29.614, 7.587, 27.711], [-17.706, 7.237, 27.711], [-15.324, 3.739, 27.711], [-20.088, 5.838, 27.711], [-24.851, 7.937, 27.711], [-22.469, 4.439, 27.711], [-27.233, 6.538, 27.711], [-29.614, 5.138, 27.711], [-18.897, 6.538, 29.766], [-16.515, 7.937, 29.766], [-21.278, 5.138, 29.766], [-26.042, 7.237, 29.766], [-23.66, 3.739, 29.766], [-28.424, 5.838, 29.766], [-30.805, 4.439, 29.766], [-16.515, 5.488, 29.766], [-30.805, 6.887, 29.766], [-18.897, 4.089, 29.766], [-23.66, 6.188, 29.766], [-21.278, 7.587, 29.766], [-26.042, 4.789, 29.766], [-28.423, 8.286, 29.766]]}, "structure_relaxed_by_DFT": {"cell_angstrom": [[0.0, 4.897, 0.0], [-16.672, 0.0, 0.0], [0.0, 0.0, 35.266]], "elements": ["O", "O", "O", "O", "Si", "Si", "O", "O", "Si", "Si", "O", "O", "O", "O", "Si", "Si", "O", "O", "Si", "Si", "O", "O", "O", "O", "O", "O", "O", "O", "Si", "Si", "O", "O", "Si", "Si", "O", "O", "O", "O", "Si", "Si", "O", "O", "Si", "Si", "O", "O", "O", "O", "O", "O", "O", "O", "Si", "Si", "O", "O", "Si", "Si", "O", "O", "O", "O", "Si", "Si", "O", "O", "Si", "Si", "O", "O", "O", "O", "O", "O", "O", "O", "Si", "Si", "O", "O", "Si", "Si", "O", "O", "O", "O", "Si", "Si", "O", "O", "Si", "Si", "O", "O", "O", "O", "Zn", "Zn", "Zn", "Zn", "Zn", "Zn", "Zn", "Cu", "Cu", "Cu", "Cu", "Cu", "Cu", "Cu", "Zn", "Zn", "Zn", "Zn", "Zn", "Zn", "Zn", "Cu", "Cu", "Cu", "Cu", "Cu", "Cu", "Cu", "Zn", "Zn", "Zn", "Zn", "Zn", "Zn", "Zn", "Cu", "Cu", "Cu", "Cu", "Cu", "Cu", "Cu", "Zn", "Zn", "Zn", "Zn", "Zn", "Zn", "Zn", "Cu", "Cu", "Cu", "Cu", "Cu", "Cu", "Cu"], "positions_angstrom": [[-5.527, 2.805, 5.5], [-13.863, 2.805, 5.5], [-16.076, 1.498, 6.55], [-7.74, 1.498, 6.55], [-0.417, 0.959, 7.697], [-8.752, 0.959, 7.697], [-0.844, 4.324, 7.425], [-9.18, 4.324, 7.425], [-4.929, 3.761, 6.72], [-13.265, 3.761, 6.72], [-5.401, 0.38, 6.678], [-13.737, 0.38, 6.678], [-5.673, 2.808, 7.857], [-14.009, 2.808, 7.857], [-6.161, 1.785, 6.639], [-14.497, 1.785, 6.639], [-1.748, 1.863, 7.692], [-10.084, 1.863, 7.692], [-2.122, 3.423, 7.845], [-10.458, 3.423, 7.845], [-3.333, 3.756, 6.838], [-11.669, 3.756, 6.838], [-7.99, 1.087, 9.103], [-16.326, 1.087, 9.103], [-2.543, 3.732, 9.364], [-10.878, 3.732, 9.364], [-5.753, 1.016, 10.438], [-14.089, 1.016, 10.438], [-7.338, 0.741, 10.53], [-15.674, 0.741, 10.53], [-7.6, 4.087, 10.88], [-15.935, 4.087, 10.88], [-2.906, 3.867, 10.928], [-11.242, 3.867, 10.928], [-3.278, 0.513, 11.217], [-11.613, 0.513, 11.217], [-4.184, 2.96, 11.312], [-12.52, 2.96, 11.312], [-4.594, 1.408, 11.488], [-12.93, 1.408, 11.488], [-8.035, 1.65, 11.67], [-16.37, 1.65, 11.67], [-0.061, 3.191, 11.965], [-8.396, 3.191, 11.965], [-1.648, 3.438, 11.833], [-9.984, 3.438, 11.833], [-5.143, 1.146, 12.986], [-13.476, 1.142, 12.986], [-7.946, 3.581, 13.461], [-16.285, 3.582, 13.461], [-3.052, 1.028, 14.573], [-11.394, 1.018, 14.587], [-4.642, 0.768, 14.472], [-12.983, 0.756, 14.47], [-4.967, 4.114, 14.778], [-13.309, 4.1, 14.766], [-0.14, 3.865, 14.962], [-8.469, 3.859, 14.964], [-0.542, 0.52, 15.141], [-8.878, 0.512, 15.146], [-1.445, 2.974, 15.302], [-9.774, 2.966, 15.299], [-1.821, 1.422, 15.536], [-10.155, 1.416, 15.539], [-5.429, 1.658, 15.565], [-13.782, 1.644, 15.556], [-5.685, 3.212, 15.915], [-14.034, 3.199, 15.901], [-7.269, 3.495, 15.977], [-15.614, 3.495, 15.974], [-2.23, 1.233, 17.08], [-10.554, 1.24, 17.088], [-5.05, 3.55, 17.351], [-13.397, 3.536, 17.335], [-1.381, 1.328, 19.586], [-9.771, 1.294, 19.616], [-2.613, 0.962, 18.62], [-10.974, 0.937, 18.611], [-2.975, 4.3, 18.806], [-11.308, 4.266, 18.762], [-6.922, 4.173, 19.828], [-15.219, 4.304, 19.78], [-7.432, 0.304, 18.63], [-15.693, 0.451, 18.576], [-7.661, 2.763, 19.772], [-16.048, 2.936, 19.708], [-8.183, 1.265, 19.748], [-16.46, 1.402, 19.7], [-3.895, 1.864, 19.028], [-12.261, 1.835, 19.011], [-4.309, 3.4, 18.772], [-12.651, 3.378, 18.75], [-5.341, 3.932, 19.904], [-13.659, 3.951, 19.88], [-7.598, 0.285, 20.968], [-15.816, 0.459, 20.92], [-17.456, 4.243, 23.388], [-15.033, 5.658, 23.339], [-19.808, 7.754, 23.355], [-24.573, 4.977, 23.279], [-22.166, 6.382, 23.387], [-26.966, 3.557, 23.34], [-29.339, 7.058, 23.338], [-17.438, 6.702, 23.559], [-15.053, 3.2, 23.575], [-19.806, 5.302, 23.515], [-24.578, 7.43, 23.58], [-22.179, 3.919, 23.55], [-26.962, 6.008, 23.527], [-29.331, 4.604, 23.52], [-18.736, 6.191, 25.577], [-16.358, 7.602, 25.595], [-21.106, 4.821, 25.575], [-25.891, 6.903, 25.587], [-23.476, 3.402, 25.59], [-28.253, 5.497, 25.571], [-30.619, 4.101, 25.579], [-16.32, 5.146, 25.506], [-30.629, 6.541, 25.519], [-18.731, 3.736, 25.554], [-23.493, 5.84, 25.502], [-21.088, 7.263, 25.553], [-25.84, 4.447, 25.488], [-28.245, 7.94, 25.528], [-17.746, 4.834, 27.65], [-15.364, 6.233, 27.65], [-20.128, 8.332, 27.65], [-24.891, 5.533, 27.65], [-22.509, 6.932, 27.65], [-27.273, 4.134, 27.65], [-29.654, 7.632, 27.65], [-17.746, 7.282, 27.65], [-15.364, 3.784, 27.65], [-20.128, 5.883, 27.65], [-24.891, 7.982, 27.65], [-22.509, 4.484, 27.65], [-27.272, 6.583, 27.65], [-29.654, 5.183, 27.65], [-18.937, 6.582, 29.706], [-16.555, 7.982, 29.706], [-21.318, 5.183, 29.706], [-26.082, 7.282, 29.706], [-23.7, 3.784, 29.706], [-28.463, 5.883, 29.706], [-30.845, 4.484, 29.706], [-16.555, 5.533, 29.706], [-30.845, 6.932, 29.706], [-18.937, 4.134, 29.706], [-23.7, 6.233, 29.706], [-21.318, 7.632, 29.706], [-26.082, 4.834, 29.706], [-28.463, 8.332, 29.706]]}, "notes_on_the_results": {"warnings": ["The face's reconstructions come from short searches, so the film or the bare face may prefer yet another."], "why_null": "Values of work_of_adhesion_J_per_m2, work_to_part_J_per_m2, work_to_part_before_sides_relax_J_per_m2, work_to_part_by_PET_MAD_J_per_m2, given_back_as_sides_relax_J_per_m2, contact_angle_degrees, first_layer_above_highest_ceramic_atom_angstrom, first_layer_to_nearest_ceramic_atom, electron_barrier_with_HSE06_edges_eV and barrier_range_over_the_middle_atoms_eV that aren't known to be sound are left out."}, "run_times": ["search of a film's placings with PET-MAD (152 atoms): 164 s on 16 vCPUs (AMD EPYC).", "r²SCAN+rVV10 relaxation of a slab, 5 runs (56 to 152 atoms): 77 to 900 s each on 16 vCPUs (AMD EPYC, Intel Xeon).", "r²SCAN+rVV10 single point of a bare slab, 2 runs (96 atoms): 63 to 69 s each on 16 vCPUs (Intel Xeon).", "r²SCAN+rVV10 single point of a bare film in the DFT code, 2 runs (56 atoms): 58 to 74 s each on 16 vCPUs (Intel Xeon).", "r²SCAN+rVV10 single point of a joined cell, 2 runs (152 atoms): 237 to 389 s each on 16 vCPUs (Intel Xeon).", "r²SCAN+rVV10 single point of a crystal (12 atoms): 40 s on 16 vCPUs (Intel Xeon).", "HSE06 single point of a crystal (12 atoms): 16 s on 16 vCPUs (Intel Xeon).", "search of a film's placings with PET-MAD (152 atoms): 117 s on 16 vCPUs (AMD EPYC).", "r²SCAN+rVV10 relaxation of a joined cell (152 atoms): 820 s on 16 vCPUs (Intel Xeon).", "r²SCAN+rVV10 relaxation of a bare slab, 2 runs (96 atoms): 179 to 184 s each on 16 vCPUs (Intel Xeon).", "r²SCAN+rVV10 relaxation of a bare film in the DFT code, 2 runs (56 atoms): 192 to 199 s each on 16 vCPUs (Intel Xeon)."]}